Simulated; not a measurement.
{"formula": "Sr2MgRuO6", "space_group": "C2/m", "property": "relaxed structure and formation energy", "method": {"name": "r²SCAN", "program": "dft", "known_error": "On oxides and halides in our tests, it missed measured formation enthalpies by 0.07 eV per atom and volumes by 1% on average. Its competing phases and elements may have used any of our builds. Put on one zero, their energies agreed within 0.13 meV per atom in nine of ten, but about one magnetic run in fifty ended in another state."}, "notes": ["A learned potential took the relaxation's first steps, and DFT finished it. No distortion of lower symmetry was looked for, except any that an order of spins or orbitals brings, so the crystal may be unstable against one.", "The hull is built from a list of measured and predicted phases of these elements, in the same method. Most of those were relaxed by a learned potential and then loosely by DFT, which in a few left the potential's cell as it was.", "In our tests the cohesive energies of 22 transition metals missed by 0.4 eV per atom on average, and a compound carries its elements' errors in proportion.", "The states at the Fermi level are averaged over about 0.1 eV.", "A label such as O1 counts that element's sites, in the structure's order.", "The formation energy is relative to fcc Sr (ferromagnetic in r²SCAN, unlike the real metal; the moments lower that metal by about 8 meV per Sr atom), hcp Mg, hcp Ru and O₂ molecules.", "Without a U, r²SCAN can turn an insulating oxide or halide with moments into a metal.", "The calculation leaves out spin–orbit coupling, which is strong on Ru, and can change or remove the moments, and with them the order and any gap.", "r²SCAN can give a metal moments that are too large, or that the real one lacks, and can choose the wrong order."], "caution": "Some of these results are doubtful; see the notes after them.", "structure": {"cell": {"a": 9.608, "b": 5.546, "c": 5.578, "beta": 125.43}, "sites": [["Sr", "4i", 0.25, 0, 0.7489], ["Mg", "2a", 0, 0, 0], ["Ru", "2d", 0, 0.5, 0.5], ["O", "4i", 0.2581, 0, 0.2191], ["O", "8j", 0.0201, 0.2575, 0.2788]], "relaxed_in": "r²SCAN", "before_relaxation": {"source": "a calculated one from the Alexandria database", "space_group": "P2_1/c", "cell": {"a": 5.642, "b": 5.616, "c": 9.733, "beta": 125.33}, "sites": [["Sr", "4e", 0.2522, 0.0133, 0.7499], ["Mg", "2a", 0, 0, 0], ["Ru", "2d", 0.5, 0, 0.5], ["O", "4e", 0.2111, 0.004, 0.2579], ["O", "4e", 0.2648, 0.7246, 0.0243], ["O", "4e", 0.3012, 0.2389, 0.0244]]}}, "values": {"formation_energy_eV_per_atom": -2.38, "energy_above_hull_meV_per_atom": 0, "cohesive_energy_eV_per_atom": 5.24, "band_gap_eV": 0.0, "states_at_fermi_level_per_eV_per_atom": 0.37, "unenhanced_sommerfeld_coefficient_mJ_per_K2_per_mol_of_atoms": 0.87, "density_g_per_cm3": 5.44, "volume_Å3_per_atom": 12.11, "magnetic_order": "ferromagnetic", "kind_of_order_is_decided_in_this_method": true, "net_moment_μB_per_formula_unit": 2.0, "dimensions_of_bonding": 3, "is_polar": false, "nearest_neighbours_Å": {"Ru–O": 1.91, "Mg–O": 2.03, "Sr–O": 2.58}, "neighbours": {"Sr": "12 O at 2.58 to 3.00 Å [SrO₁₂ cuboctahedron]", "Mg": "6 O (2 at 2.03 and 4 at 2.04 Å) [MgO₆ octahedron]", "Ru": "6 O at 1.91 Å [RuO₆ octahedron]", "O1": "1 Ru at 1.91 Å, 1 Mg at 2.03 Å and 4 Sr (1 at 2.58, 2 at 2.78 and 1 at 3.00 Å)", "O2": "1 Ru at 1.91 Å, 1 Mg at 2.04 Å and 4 Sr at 2.66 to 2.90 Å"}, "shortest_distances_of_other_pairs_Å": {"Sr–Mg": 3.39, "Sr–Ru": 3.39, "Sr–Sr": 3.91, "Mg–Ru": 3.91}, "lowest_mixture_of_other_formulas": [{"formula": "Sr3MgRu2O9", "space_group": "P2_1/c", "share_of_atoms": 0.75, "formation_energy_eV_per_atom": -2.343, "structure_is_by_analogy": true}, {"formula": "SrO2", "space_group": "C2/c", "share_of_atoms": 0.15, "formation_energy_eV_per_atom": -2.097, "structure_is_from": "OQMD"}, {"formula": "MgO", "space_group": "Fm-3m", "share_of_atoms": 0.1, "formation_energy_eV_per_atom": -2.973, "structure_is_from": "the Materials Project"}], "energy_above_that_mixture_meV_per_atom": -11}, "notes_on_the_results": {"notes": ["The crystal's relaxation began in space group P2_1/c with 20 atoms in the primitive cell, and ended within 0.03 Å of the higher symmetry of space group C2/m.", "Through its 12 O, Sr shares faces with 6 Sr, 4 Mg and 4 Ru, and corners with 12 Sr. Through its 6 O, Mg shares faces with 8 Sr, and corners with 6 Ru. Through its 6 O, Ru shares faces with 8 Sr, and corners with 6 Mg.", "The SrO₂ in the mixture lies 9 meV per atom below a measured form, which is in space group I4/mmm (COD 1010114).", "Another structure of this formula, one from Alexandria in space group P2_1/c, is level with the crystal, and has nearly the same volume."]}, "run_times": {"relaxation_and_ground_state": ["The learned potential PET-MAD, first guess at the structure, which DFT may not use (20 atoms): 11 s on 4 vCPUs (AMD EPYC).", "r²SCAN single point (20 atoms, 36 k-points, spin-polarised): 12 s on 4 vCPUs (AMD EPYC).", "r²SCAN single point, 15 runs: from 7 s (20 atoms, 120 k-points, light settings) to 31 s (80 atoms, 30 k-points, spin-polarised, light settings) on 16 vCPUs (AMD EPYC), summing to 3.9 min.", "r²SCAN relaxation, 9 runs (spin-polarised): from 31 s (20 atoms, 378 k-points, 3 steps) to 3.1 min (40 atoms, 100 k-points, 12 steps) on 16 vCPUs (AMD EPYC), summing to 15 min.", "r²SCAN single point with band energies, 2 runs (10 atoms, 9×9×9 k-mesh, spin-polarised): 13 s (bands at 23 k-points) and 25 s (bands at 476 k-points) on 16 vCPUs (AMD EPYC).", "Together these used 5.3 vCPU-hours."]}}